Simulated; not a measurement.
{"formula": "K2Co(C2O4)2·6H2O", "space_group": "P2_1/c", "property": "effective masses", "method": {"name": "r²SCAN+U+rVV10 without spin–orbit coupling or phonons, as the bare bands' conductivity masses, averaged over each edge's carriers at 300 K", "program": "The DFT code and BoltzTraP2 26.3.1"}, "notes": ["A carrier's mass is the harmonic mean over directions.", "The distance to the next band is the least at one k-point, among the states within 0.1 eV of the edge.", "A density-of-states mass is that of one band with both spins which would hold as many carriers.", "The moments are held in their order, which a real crystal may have lost at 300 K. Another order, even of nearly the same energy, can halve or double a heavy mass.", "Values are capped at 50 mₑ. A heavier mass is only rough, and the interpolation's noise can make it far too light.", "These masses can depend strongly on the U, and with the same U two codes differed by a quarter in one of our tests. Real carriers in such a crystal may hop as small polarons, which are left out.", "Coordinates of k are in the reciprocal axes of the conventional cell.", "The remaining notes are on the crystal's structure and ground state.", "In our tests on oxides, the gap in r²SCAN with a U missed measured ones by 0.5 eV on average, and was about as often too wide as too narrow.", "r²SCAN+U+rVV10 can choose the wrong magnetic order, or give one to a crystal that really has none."], "caution": "Some of these results are doubtful; see the notes after them.", "values": {"electron_mass_mₑ": 4.4, "electron_masses_by_direction_mₑ": {"along b": 2.8, "along a": 3.1, "normal to the ab plane": "over 50"}, "electron_density_of_states_mass_mₑ": 6.6, "effective_density_of_conduction_states_at_300_K_per_cm3": 4.2e+20, "conduction_bottom_at": "zone-boundary point k = (0.5, 0.5, −0.5)", "distance_to_the_next_conduction_band_of_its_spin_eV": 0.0, "distance_to_the_conduction_bottom_of_the_other_spin_eV": 0.01, "hole_mass_mₑ": 14, "hole_masses_by_direction_mₑ": {"along a": 8.0, "along b": 11, "normal to the ab plane": "over 50"}, "hole_density_of_states_mass_mₑ": 11, "effective_density_of_valence_states_at_300_K_per_cm3": 9.5e+20, "valence_top_at": "zone-boundary point k = (0.5, 0.5, 0)", "distance_to_the_next_valence_band_of_its_spin_eV": 0.0, "distance_to_the_valence_top_of_the_other_spin_eV": 0.1}, "structure": {"cell": {"a": 8.613, "b": 6.666, "c": 13.172, "beta": 119.54}, "sites": [["K", "4e", 0.3141, 0.1598, 0.3769], ["Co", "2a", 0, 0, 0], ["H", "4e", 0.0665, 0.5074, 0.2719], ["H", "4e", 0.0605, 0.5706, 0.156], ["H", "4e", 0.2234, 0.2132, 0.618], ["H", "4e", 0.3307, 0.0866, 0.1487], ["H", "4e", 0.4083, 0.4981, 0.2362], ["H", "4e", 0.4224, 0.5862, 0.3519], ["C", "4e", 0.2315, 0.6689, 0.0435], ["C", "4e", 0.2568, 0.6952, 0.4571], ["O", "4e", 0.0077, 0.0211, 0.6885], ["O", "4e", 0.1191, 0.7289, 0.072], ["O", "4e", 0.1653, 0.5352, 0.4262], ["O", "4e", 0.2178, 0.147, 0.1379], ["O", "4e", 0.3234, 0.5131, 0.0805], ["O", "4e", 0.365, 0.7493, 0.4258], ["O", "4e", 0.4745, 0.0136, 0.8213]], "relaxed_in": "r²SCAN+U+rVV10 (U = 2.3 eV on Co)", "starting_structure": "a calculated one from the Materials Project"}, "ground_state": {"method": "r²SCAN+U+rVV10", "program": "dft", "energy_above_hull_meV_per_atom": 39, "magnetic_order": "ferromagnetic", "kind_of_order_is_decided_in_this_method": false}, "notes_on_the_results": {"notes": ["Electrons, whose edge lies at the zone-boundary point k = (0.5, 0.5, −0.5): 2.83 mₑ along b, 3.15 along a and 280 normal to the ab plane, with a harmonic mean of 4.45. Their density-of-states mass, that of one band with both spins which would hold as many carriers as all their valleys do, is 6.58 mₑ. Two bands of one spin meet at the edge, to within 5 meV. The other spin's edge lies about 0.01 eV higher.", "The valence band comes within 0.02 eV of its top at the zone-boundary point k = (0.5, 0.5, −0.5) too.", "Holes, whose edge lies at the zone-boundary point k = (0.5, 0.5, 0): 8.02 mₑ along a, 10.6 along b and 1100 normal to the ab plane, with a harmonic mean of 13.7. Their band comes within 0.02 eV of that edge at the zone-boundary point k = (0.5, 0.5, −0.5), where the gap counts as direct. Their density-of-states mass, that of one band with both spins which would hold as many carriers as all their valleys do, is 11.3 mₑ. Two bands of one spin meet at the edge, to within 5 meV. The other spin's edge lies about 0.10 eV lower.", "HSE06 puts the valence top in the other spin, so the holes' masses may differ from these.", "The remaining notes are on the crystal's structure and ground state.", "The magnetic order is undecided, since the lowest states are too close to rank with confidence."], "on_the_method": {"known_error": "We have no test on magnets or on bands as narrow as its electrons' and holes', whose masses depend strongly on the functional and the U, and whose real carriers often hop as small polarons."}}, "run_times": {"this_property": ["r²SCAN+U+rVV10 single point with band energies, 6 runs (66 atoms, 72 k-points, spin-polarised): from 45 s (bands at 2 k-points) to 3.5 min (bands at 320 k-points) on 16 vCPUs (AMD EPYC), summing to 12 min.", "BoltzTraP2, band interpolation and Boltzmann transport (66 atoms, 16 bands, 239 irreducible k-points): 5 s on 4 vCPUs (AMD EPYC).", "Together these used 3.2 vCPU-hours."]}}